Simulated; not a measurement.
{"formula": "CaMg3SiN4", "space_group": "I4_1/a", "property": "point defect", "of": {"defect": "Ca on Mg's site", "site": ["Mg", "16f", 0.0067, 0.3841, 0.3221]}, "method": {"name": "r²SCAN supercell at one k-point, searched from several starting structures in PBEsol, relaxed in VASP, given its energies by single points in our DFT code, corrected for its size, and set against HSE06's band edges", "program": "VASP 6.6.1 for the supercells' structures, with our DFT code for their energies, our DFT code for the band edges and the permittivity, and pydefect 0.10.1 for the correction", "known_error": "This sort of defect wasn't checked systematically, but donors' levels deeper than 0.1 eV were 0.4 eV from measured ones on average, and anion vacancies' 0.6 eV, and localised holes were up to 0.8 eV too deep; formation energies were 0.5 eV off for Schottky and Frenkel pairs, nearly all in halides, and a like calculation of neutral oxygen vacancies was 0.8 eV off. All those tests but the oxygen vacancies' had VASP's energies for the supercells, and not our DFT code's. The cells weren't relaxed again in our DFT code, which would usually change the energies only slightly. A capture's relaxation and emission peak are more sensitive to that."}, "notes": ["N₂ is taken as no richer than at 1000 K and 1 bar, and all else is at 0 K.", "An electron that might trap itself beside it wasn't sought. Only the nearest neighbours are listed, so longer bonds may be left out. HSE06 often makes so wide a gap too narrow, by a few tenths of an eV or, in the widest, by over 2 eV, so levels may lie further from one edge or both than is given, and one just inside the true gap may be missed. The edges' error also passes into the formation energies of charged states, and of those with a shallow or localised carrier.", "The remaining notes are on the crystal's structure and ground state.", "The gap in r²SCAN is typically 20 to 30% too narrow, by our tests."], "values": {"host_band_gap_eV": 3.7, "stable_charges": null, "transition_levels": [{"charges": "+1/0", "above_valence_band_eV": null, "below_conduction_band_eV": null}], "formation_energy_with_fermi_level_at_valence_band_top_eV": {"+1": 0.19, "0": 0.64, "-1": 4.4, "-2": 8.47}, "formation_energy_with_fermi_level_in_mid_gap_eV": 0.64, "growth_for_these_energies": {"favours_the_defect": "most", "chemical_potentials_from_elements_at_0_K_eV": {"Ca": -0.27, "Mg": -0.06}, "in_equilibrium_with": ["solid CaMg₂N₂ from the Materials Project", "solid Ca₅Si₂N₆ from the Materials Project"]}, "opposite_growth": {"chemical_potentials_from_elements_at_0_K_eV": {"Ca": -0.71, "Mg": 0.0}, "in_equilibrium_with": ["solid Mg₃N₂ from the Materials Project", "solid MgSiN₂ from the Materials Project"], "adds_to_formation_energy_eV": 0.51}, "unpaired_electrons": {"+1": 1, "0": 0}, "capture_of_a_carrier": {"charge_before": 1, "captures": "electron", "zero_phonon_line_eV": 3.26, "relaxation_energy_eV": 0.71, "mean_phonon_energy_meV": 69, "huang_rhys_factor": 10.3, "classical_barrier_to_nonradiative_capture_eV": 2.28, "emission_peak_if_radiative_eV": 2.55, "emission_width_at_300_K_eV": 0.56}}, "structure": {"origin_choice": 2, "cell": {"a": 11.376, "c": 13.413}, "sites": [["Ca", "16f", 0.2255, 0.0148, 0.4037], ["Mg", "16f", 0.0067, 0.3841, 0.3221], ["Mg", "16f", 0.0155, 0.0886, 0.0605], ["Mg", "16f", 0.0294, 0.094, 0.5612], ["Si", "16f", 0.0399, 0.0693, 0.8032], ["N", "16f", 0.0398, 0.3992, 0.9137], ["N", "16f", 0.0539, 0.4289, 0.699], ["N", "16f", 0.0877, 0.4226, 0.1843], ["N", "16f", 0.0992, 0.42, 0.4537]], "relaxed_in": "r²SCAN", "starting_structure": "a measured one from the Crystallography Open Database"}, "ground_state": {"method": "r²SCAN", "program": "our DFT code", "energy_above_hull_meV_per_atom": 0, "magnetic_order": "none"}, "notes_on_the_results": {"notes": ["Charges from +2 to −2 were calculated, in a supercell of 72 atoms whose images lie 10.5 Å apart. There, at one mean-value k-point, away from Γ, VASP relaxed 20 defect structures with PBEsol, and then, with r²SCAN, the best at each charge that the defect held. A relaxation stops, often at its first step in the second functional, once it is predicted to gain under 4 meV more in the first or 8 meV in the second, and that gain is counted. One that runs out of steps may have up to 50 meV left. The size correction (after Kumagai and Oba) uses a static permittivity of 12.6 to 15.0 by axis. Of three sites it is on the one that is lowest at a charge of 0, by 0.02 and 0.20 eV in PBEsol. Its other charges were started only there, and on another site its levels may differ.", "Aligned by the mean electrostatic potential, HSE06's valence-band top lies 0.58 eV below r²SCAN's, and its conduction-band bottom 0.02 eV above r²SCAN's, whose gap is 3.10 eV with the supercell's settings. Unless it is said below, a deep level stays put while those edges move, so its depth changes by that edge's shift.", "The formation energies and levels are from single points in our DFT code with r²SCAN, at the same k-point, on the structures that VASP relaxed: the perfect cell's and the defect's at charges of +2, +1, 0, −1 and −2, and also as the trapped hole distorts it. The elements' energies are our DFT code's too, as the chemical potentials are. The structures, the spins, the orbitals that decide which states count and the relaxation that follows a capture are VASP's. So are r²SCAN's own gap and band edges above, and the energy by which the perfect crystal traps a carrier, which therefore compares only roughly with the energies here.", "At the level (+1/0) the hole is localised on a pair of N that were 2.74 Å apart. Its energy is taken from the orbital that it empties, in the distorted cell with that orbital filled, since r²SCAN would spread it out, and moves with the valence-band top from r²SCAN to HSE06. No negative state was found to be stable in the gap (though the crossing (0/−1) lies only 0.06 eV inside the conduction band).", "At a charge of 0, it has 5 N at 2.24 to 2.50 Å, where Mg had 5 N at 2.08 to 2.57 Å. At a charge of +1 the defect has the localised hole. It is shared by two N, which close from 2.74 to 2.59 Å and hold 40% and 30% of its orbital.", "At a charge of +1 the defect can capture an electron from the conduction-band bottom, which frees 3.26 eV. The atoms then move, by 1.6 amu^½ Å in mass-weighted distance, and give 0.71 eV to phonons, so the emission peaks at 2.55 eV. Of that relaxation, 0.30 eV is the correction for the cell's size, mostly for the ions' polarisation beyond it. The motion and its forces are only those within the cell. By the forces that set off that motion, the phonons' mean energy is 69 meV, and so the Huang–Rhys factor is 10. That makes the band 0.52 eV wide at half its height in the cold, and 0.56 eV at 300 K. The two states' parabolas cross 2.3 eV up, which is the classical barrier to capture without light. Any error in HSE06's gap passes into these energies. Stiff modes rule the phonons' mean energy, so the Huang–Rhys factor is a lower bound. In our tests in GaN, this method's emission peaks were 0.15 to 0.9 eV too low.", "By this method a hole also traps itself in the perfect crystal, by 0.24 eV, so no more than the rest of its depth binds it to the defect.", "With two or more holes, this defect may have a lower structure than the search found, since the atoms around it can then bond or move in more ways than were tried. So the values that this is likeliest to change aren't given, and the others are for the structures that were found."]}, "run_times": {"this_property": ["Our DFT code, r²SCAN single point (72 atoms, 16 k-points): 9 s on 16 vCPUs (AMD EPYC).", "Our DFT code, HSE06 single point with band energies (72 atoms, 2×2×2 k-mesh, bands at 1 k-point): 2.9 min on 32 vCPUs (AMD EPYC).", "Our DFT code, r²SCAN single point with band energies (72 atoms, 3×3×3 k-mesh, bands at 4 k-points): 15 s on 16 vCPUs (AMD EPYC).", "Our DFT code, r²SCAN DFPT Γ-point phonons, permittivity and Born charges with their ground state (72 atoms, 16 k-points, further k-points of its own for the field's response): 6.1 min on 16 vCPUs (AMD EPYC).", "pydefect, finite-size charge corrections, 24 runs: 2 to 5 s each on 4 vCPUs, summing to 61 s.", "Our DFT code, r²SCAN single point, 7 runs (72 atoms, 1 k-point): from 13 s to 85 s (spin-polarised, charged cell) on 4 vCPUs (Intel Xeon), summing to 5.2 min.", "Our DFT code, r²SCAN single point with band energies (72 atoms, 3×3×3 k-mesh, bands at 11 k-points): 54 s on 4 vCPUs (Intel Xeon).", "Its runs, timed or not, include those on the perfect crystal, and any on an element, but not those behind its hull of competing phases."]}}